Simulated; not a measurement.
{"property": "adsorption energy", "adsorbate": "Cl", "adsorbate_name": "chlorine atom", "adsorbate_formula": "Cl", "surface": "Mo(110), with half a layer of O in threefold hollows (2×1)", "series": ["Adsorption of single atoms on Mo(110), with half a layer of O in threefold hollows (2×1), changing the element", "Adsorption of Cl on metals with adsorbed O, changing the metal, with its usual cover of O", "Adsorption of Cl on the metals, nitrides and oxides that meet in selective deposition, changing the surface"], "definition": "The energy of the slab with one adsorbate, less those of the relaxed clean slab and the free adsorbate, so that a negative one means binding. It has no zero-point, thermal or spin–orbit term.", "method": "Plane-wave PAW DFT in our DFT code, with a dipole correction and Gaussian smearing of 0.2 eV, extrapolated to none. r²SCAN+rVV10 relaxed the slabs at a cutoff of 570 eV with a Γ-centred 3×3 mesh. rev-vdW-DF2, vdW-DF2 and RPBE each relaxed the lowest structure and its references again, with no search of its own (so a looser form may be lower in it) and with the slab scaled to its own lattice, at 510 eV (570 for vdW-DF2). VASP 6.6.1 repeated the main single points at 600 eV, from two starts of the spins and with a free moment. In at least one of VASP's single points the second start didn't finish, so the first was taken. The free adsorbate is in a box, at Γ with 0.01 eV of smearing. Our DFT code's cutoffs are the middle of a smooth edge, and its single points have its search for lower electronic states. The slab's runs have no spin, and that with the adsorbate was tested for a magnetic state.", "slab": "The slab was cut from the bulk crystal, with 4 atomic layers. The lowest 2 are held at the bulk's places. Its cell has 64 Mo and 8 O, and one adsorbate on one side, which is 0.89 per nm².", "search": "The learned potential PET-MAD with D3 and another learned potential proposed poses from 128 starts and 8 further moves. DFT took a few steps in 4 trials, and went on to relax 1. The search didn't look for reactions with the surface or for sites beneath it, which may lie lower. Starts were put in contact, so a barrier may lie between the gas and a structure here.", "known_errors": "This sort of face wasn't checked against measurements. On others r²SCAN+rVV10 mostly bound small adsorbates too strongly, with mean errors of 23% for atoms, radicals and CO on bare metals, 31% for other molecules there and 41% on bare conducting compounds. Against the RPA on its own structures, on Cu, Ru, Mo and TiN, r²SCAN+rVV10 bound molecules more strongly by 0.42 eV on average (44%, in 38 cases), and atoms and radicals by 0.45 eV (12%, in 17). rev-vdW-DF2 did so by 21% and 13%. In 70 random cases, two searches that were at least as thorough as this one differed by over 0.05 eV in five (by up to 1.2 eV, or about 50%), and in a sixth only one of them found a minimum with the molecule whole. So a lower structure is missed in a few per cent or more. In 25 cases, 1.3 to 2 times the area moved the energy by 0.02 eV on average (1%), and 0.19 at most. On ten metallic faces two more held layers moved CO's and O's energies by 0.06 eV on average (2%), and by 0.13 at most.", "notes": ["The pattern of O is borrowed from W(110)."], "adsorption_energy_eV": {"r²SCAN+rVV10": -3.97, "rev-vdW-DF2": -3.83, "vdW-DF2": -3.25, "RPBE": -3.22, "r²SCAN+rVV10 in VASP": -3.95}, "the_same_from_half_of_Cl2_eV": {"r²SCAN+rVV10": -2.66, "rev-vdW-DF2": -2.41, "vdW-DF2": -2.11, "RPBE": -1.92, "r²SCAN+rVV10 in VASP": -2.66}, "in_r²SCAN+rVV10": {"geometry": {"about": "A bond here is a distance within 0.4 Å of the sum of two covalent radii, or 0.3 Å with H.", "binding": "It is bonded to 3 Mo of the surface, in a hollow with no atom of the next layer beneath it.", "bonds_to_the_surface": {"adsorbate Cl to surface Mo (which had 1 O among its neighbours)": {"ang": [2.47, 2.65], "bond_index_ICOBI": [0.36, 0.24]}, "adsorbate Cl to surface Mo (which had 2 O among its neighbours)": {"ang": [2.57], "bond_index_ICOBI": [0.27]}}, "height_of_its_lowest_Cl_over_the_outermost_O_ang": 0.84, "largest_move_in_the_slab_but_for_H_ang": {"O": 0.13}, "shortest_distance_to_its_periodic_images_ang": 10.89}, "parts_of_the_energy_eV": {"straining_the_slab": 0.19, "joining_the_two_in_those_shapes": -4.16}, "rVV10's_term_within_the_whole_eV": -0.21, "bader_charges_e": {"net_on_the_adsorbate's_atoms": -0.54, "at_its_closest_bonds_before_and_after": {"surface Mo (which had 2 O among its neighbours)": [0.62, 0.74], "surface Mo (which had 1 O among its neighbours)": [0.37, 0.56]}}, "work_function_clean_and_covered_eV": [5.17, 5.22], "d_band_centre_of_the_clean_site_from_the_fermi_level_eV": {"Mo": -0.37}, "moments_muB": {"free_adsorbate": 1.0, "clean_slab": 0.0, "slab_with_the_adsorbate": 0.0, "of_which_on_the_adsorbate_by_hirshfeld": 0.0}, "vibrations": {"about": "Harmonic and unscaled. The slab is fixed but for atoms bonded to the adsorbate (unless 6.5 or more times as heavy as their partner), so some modes are partly the slab's. The zero-point change is with all of it fixed. The adsorbed list has only modes with over 12% of their kinetic energy on the adsorbate. Modes against the surface are rough, and those under 100 cm⁻¹ aren't listed.", "adsorbed_per_cm": [295], "change_of_zero_point_energy_on_adsorption_eV": 0.04}, "structure": {"about": "In Å, from the slab's nearest atom, with z along the outward normal.", "cell_ang": [[10.891, 0.0, 0.0], [-3.63, 10.268, 0.0], [0.0, 0.0, 25.0]], "adsorbate": ["Cl -1.25 0.89 1.94"], "nearest_atoms_of_the_slab": ["Mo 0.00 0.00 0.00", "Mo -2.67 -0.02 0.01", "Mo -1.00 2.65 -0.03", "O 1.49 0.90 1.11", "O -4.14 0.93 1.08", "O 0.52 3.49 1.11", "O -3.18 -1.70 1.12", "Mo -3.60 2.55 -0.03", "Mo -1.75 -2.60 -0.01", "Mo 1.89 2.52 -0.03"]}}, "as_the_other_functionals_relaxed_it": {"rev-vdW-DF2": {"lattice_longer_by_percent": 0.1, "bond_from_its_Cl_to_Mo_ang": 2.47}, "vdW-DF2": {"lattice_longer_by_percent": 2.7, "bond_from_its_Cl_to_Mo_ang": 2.55}, "RPBE": {"lattice_longer_by_percent": 1.0, "bond_from_its_Cl_to_Mo_ang": 2.5}}, "orbital_levels_from_the_vacuum_eV": {"about": "An empty level within 1.2 eV of the vacuum is left out.", "r²SCAN+rVV10": {"free_adsorbate": {"highest_filled": -8.41, "lowest_empty": -7.13}}}, "runs_below": "They are those on the slab with its adsorbate, and any that ran out of memory. The references' had like inputs, and are left out with their warnings. The first steps were stopped after six on purpose, which our DFT code can call a failure.", "run_times": ["relaxations with a learned potential, and not DFT (73 atoms): 8 s on one shared H100.", "search for poses with the learned potential PET-MAD-S 1.6.0 and D3 (73 atoms): 364 s on 16 vCPUs (AMD EPYC).", "r²SCAN+rVV10 first steps from several poses in our DFT code (73 atoms): 1,434 s on 8 vCPUs (AMD EPYC).", "r²SCAN+rVV10 forces at displaced structures, for vibrations, in our DFT code (73 atoms): 4,267 s on 8 vCPUs (AMD EPYC).", "r²SCAN+rVV10 single point in our DFT code (73 atoms): 781 s on 16 vCPUs (AMD EPYC).", "run in our DFT code that needed more memory: 453 s on 8 vCPUs (AMD EPYC).", "rev-vdW-DF2 relaxation in our DFT code (73 atoms): 255 s on 8 vCPUs (AMD EPYC).", "rev-vdW-DF2 single point in our DFT code (73 atoms): 116 s on 8 vCPUs (AMD EPYC).", "vdW-DF2 relaxation in our DFT code (73 atoms): 310 s on 8 vCPUs (AMD EPYC).", "vdW-DF2 single point in our DFT code (73 atoms): 148 s on 8 vCPUs (AMD EPYC).", "RPBE relaxation in our DFT code (73 atoms): 265 s on 8 vCPUs (AMD EPYC).", "RPBE single point in our DFT code (73 atoms): 116 s on 8 vCPUs (AMD EPYC)."]}